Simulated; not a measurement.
{"formula": "Nb3Sn", "space_group": "Pm-3n", "property": "relaxed structure and ground state", "method": {"name": "PBE", "program": "VASP 6.6.1", "in_general": "The crystal is relaxed with density functional theory in VASP, a plane-wave PAW code, using PBE, a GGA functional, with spin. DFT starts from a learned potential's guess (PET-MAD or PET-OMat) where that lies near the starting structure, and from the starting structure too where the guess goes far. A few collinear magnetic orders are tried wherever a moment survives, and the relaxation keeps the starting symmetry unless such an order lowers it. All this is at 0 K, for perfectly ordered crystals, without zero-point energy, spin–orbit coupling, a Hubbard U or long-range dispersion forces. VASP gives the energies, forces and stresses, and our own optimiser moves the atoms and the cell, with the stress corrected for the finite cutoff."}, "structure": {"cell": {"a": 5.318}, "sites": [["Nb", "6c", 0.25, 0, 0.5], ["Sn", "2a", 0, 0, 0]], "relaxed_in": "PBE", "starting_structure": "a measured one from the Crystallography Open Database", "before_relaxation": {"space_group": "Pm-3n", "cell": {"a": 5.289}, "sites": [["Nb", "6c", 0.25, 0, 0.5], ["Sn", "2a", 0, 0, 0]]}}, "values": {"volume_Å3_per_atom": 18.8, "density_g_per_cm3": 8.78, "formation_energy_eV_per_atom": -0.171, "band_gap_eV": 0.0, "magnetic_order": "none"}, "measured": ["Measured at an unlisted temperature: a = 5.289 Å (Transactions of the Metallurgical Society of AIME 230, 1494, 1964; COD 1523423). The relaxed volume is 1.6% larger."], "notes_on_the_results": {"notes": ["Relaxed Nb₃Sn: space group Pm-3n, 8 atoms in the primitive cell, 18.80 Å³ per atom, 8.78 g/cm³", "Neighbours: Nb has 10 Nb (2 at 2.66 and 8 at 3.26 Å) and 4 Sn at 2.97 Å. Sn has 12 Nb at 2.97 Å [icosahedron].", "Formation energy: −0.171 eV per atom, from bcc Nb (space group Im-3m) and grey Sn (space group Fd-3m).", "Magnetism: no moments. No lower state came from starting with parallel or opposed spins.", "Band gap (PBE): none, so it is a metal. The density of states at the Fermi level, averaged over about 0.1 eV, is 1.93 per eV per atom."]}, "run_times": {"this_calculation": ["The learned potential PET-MAD, first guess at the structure, which DFT may not use (8 atoms): 15 s on 4 vCPUs (AMD EPYC).", "VASP, PBE single point, 6 runs (8 atoms): from 34 s (32 k-points, spin-polarised, light settings) to 88 s (256 k-points, spin-polarised, light settings) on 16 vCPUs, summing to 6.0 min.", "VASP, PBE single point, 3 runs (16 atoms, 128 k-points, spin-polarised, light settings): 2.2 to 3.3 min each on 32 vCPUs (AMD EPYC), summing to 8.6 min.", "The learned potential PET-OMat, finite-difference Hessian to precondition DFT's relaxation (8 atoms): 11 s on 4 vCPUs (AMD EPYC).", "VASP, PBE relaxation (8 atoms, 128 k-points, 2 steps): 58 s on 16 vCPUs (AMD EPYC).", "VASP, PBE single point with band energies (8 atoms, 500 k-points, bands at 48 k-points): 2.8 min on 16 vCPUs (AMD EPYC).", "Together these used 7.2 vCPU-hours."]}}